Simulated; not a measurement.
{"title": "Co-reactant's ligand exchange, on α-cristobalite SiO₂(101) with 4.9 single silanols per nm²: first Fe(iPr-amd)₂ binds at O–H and loses iPr-amd as HiPr-amd; and in this step NH₃ replaces the grafted group's iPr-amd with NH₂, releasing HiPr-amd", "sort": "co-reactant's ligand exchange", "process": "Steps of this sort occur in a co-reactant's half-cycle of atomic layer deposition. These molecules and this surface are one of many combinations that were calculated for comparison, and need not be a working process.", "equation": "O–Fe(iPr-amd)* + NH₃ → O–Fe(NH₂)* + HiPr-amd", "notation": "A star marks what is bound to the surface. The atoms before a grafted atom count the surface's hydrogens that its ligands have taken, and it may be bonded to more. iPr-amd is N,N'-diisopropylacetamidinato.", "surface": "α-cristobalite SiO₂(101) with 4.9 single silanols per nm², carrying the product of O–H* + Fe(iPr-amd)₂ → O–Fe(iPr-amd)* + HiPr-amd. Its Fe atom is bonded to one O and one OH of the face's own", "molecules": ["Fe(iPr-amd)₂, bis(N,N'-diisopropylacetamidinato)iron", "NH₃, ammonia", "HiPr-amd, N,N'-diisopropylacetamidine"], "series": [{"series": "on α-cristobalite SiO₂(101) with 4.9 single silanols per nm²: first M(iPr-amd)₂ binds at O–H and loses iPr-amd as HiPr-amd; and in this step NH₃ replaces the grafted group's iPr-amd with NH₂, releasing HiPr-amd", "what_changes": "the central atom M", "here": "Fe"}, {"series": "on α-cristobalite SiO₂(101) with 4.9 single silanols per nm²: first FeL₂ binds at O–H and loses L as HL; and in this step NH₃ replaces the grafted group's L with NH₂, releasing HL", "what_changes": "the ligand L", "here": "iPr-amd"}, {"series": "on α-cristobalite SiO₂(101) with 4.9 single silanols per nm²: first Fe(iPr-amd)₂ binds at O–H and loses iPr-amd as HiPr-amd; and in this step HY replaces the grafted group's iPr-amd with Y, releasing HiPr-amd", "what_changes": "the molecule HY", "here": "NH₃"}], "method": {"slab": "The slab was cut from the bulk crystal, with two sheets of tetrahedra. Its lowest layers are held at the bulk's places, and their cut bonds are capped with H. Its top was annealed with the learned potential PET-MAD-S 1.6, and r²SCAN+rVV10 then chose among several forms. The cell has r²SCAN+rVV10's own lattice constants. For this record DFT relaxed all but the 40 held atoms of the slab's 139 (FeSi₃₂C₈H₃₂N₂O₆₄), in a periodic cell of 12.86 by 12.86 Å at 99° (1.63 nm²) that is 25 Å high.", "dft": "Plane-wave PAW DFT in our DFT code, with a cutoff of 540 eV (around which the plane waves fade out), the Γ point alone, Gaussian smearing of 0.01 eV and a dipole correction. Each gas is one molecule in a box, at the same cutoff. Structures were converged on r²SCAN+rVV10's own forces, to 0.03 eV/Å unless a doubt says otherwise, by our optimiser, in which a learned potential only chooses the next point. Each energy is then a single point with a search for lower electronic states, magnetic ones included. The values in HSE06-D3(BJ), rev-vdW-DF2, RPBE and ωB97M-V are such single points on r²SCAN+rVV10's structures, and not those methods' own minima or saddles. RPBE has no dispersion term, so can put a state that dispersion binds, as it does a large adsorbed molecule, far too high.", "search": "Paths were searched with the potential PET-MAD (PET-MAD-S 1.6, learned from r²SCAN without spin), with D3(BJ) added. From 6 choices of reacting atoms it relaxed 220 poses with the bonds half made, tried to climb from 36 of them to saddles, and drove the bonds from 20 other starts, and found 5 paths, repeats included. The choices were of these sorts: at the grafted Fe, with the molecule's hydrogen going straight to the iPr-amd; at the grafted Fe, with the molecule's proton passed on by an OH bonded to one Si; at the grafted Fe, with the molecule's proton passed on by an OH bonded to one Fe and one Si. A second learned potential made 147 further searches for saddles and relaxed 200 poses of the adsorbed gas. The path that is given began as the second potential's proposal. 4 of the lowest paths were then tried in DFT. The record gives one that runs downhill from the gas if there is one, and otherwise the lowest, preferring those without side reactions. Each saddle has a negative curvature in DFT, and was followed down on both sides. A lower path, or another reaction altogether, may exist. Any barrier between the gas and the path's start wasn't searched for in DFT.", "zero_point_terms": "They are harmonic, from the vibrations of 15 atoms at and around the reacting bonds, with all the others held. Each is for r²SCAN+rVV10's own states, and needn't suit a method whose value is between others. None is given for a value whose free molecule isn't wholly among those atoms.", "warnings": "The optimiser's points go through the program's interface for dynamics, which can warn of a trajectory's energy whenever the search jumps to an unrelated structure. A real change of electronic state at a given structure shows against its single point, and is then listed as a doubt."}, "known_errors": ["This sort of step missed our check against measurements. Against 4 measured apparent activation energies, of silanes with silica's OH and of water with Al–CH₃, with zero-point terms added, r²SCAN+rVV10 was off by 0.27 eV on average (31% of their mean size), and too low in 2. On the same structures the error was 0.26 eV (30%) in HSE06-D3(BJ), 0.28 eV (33%) in rev-vdW-DF2, 0.48 eV (56%) in RPBE. Of 5 differences over 0.3 eV between those cases, r²SCAN+rVV10 had the right sign in 3, and was off by 0.45 eV (55%) on average. One reference was measured in supercritical CO₂, and one is our slope through two measured rates. No barrier of a metal precursor, or on a nitride, was checked. As a rough test of energies, one molecule's ligand exchanges in r²SCAN+rVV10 released this share of a whole cycle's measured heat, which includes the film's condensation: 72% for Al₂O₃.", "In 97 random steps of this kind, searched with one potential, a second search with twice the tries found a path more than 0.1 eV lower, or one with no barrier, in 16, where barriers averaged 0.9 eV. Three slower ones hadn't ended, and neither search can find a mechanism that wasn't among its routes.", "On our structures, mostly of non-metals, VASP's single points repeated 133 of r²SCAN+rVV10's barriers to 0.008 eV on average (1% of their mean size), and 159 reaction energies to 0.012 eV (1%). A finer k-mesh moved such values by under 0.01 eV on average (under 1%), and by 0.17 eV at most.", "Energies are electronic ones, extrapolated to no smearing, with no zero-point, thermal or entropy terms and no spin–orbit coupling. They hold for this slab and coverage, and the slab's size wasn't varied for this case."], "reacting_bonds": {"site_and_mechanism": "at the grafted Fe, with the molecule's hydrogen going straight to the iPr-amd", "bonds_to_form": ["H141–N119", "Fe112–N140"], "bonds_to_break": ["N140–H141"], "bonds_free_to_break_or_stay": ["Fe112–N116", "Fe112–N119"]}, "outcome": "One saddle was found on the path. The path's largest rise is from the path's start to the products apart.", "values": [{"quantity": "barrier", "definition": "The energy of the saddle less that of the path's start.", "eV": {"r²SCAN+rVV10": 0.83, "HSE06-D3(BJ)": 0.86, "rev-vdW-DF2": 0.75, "RPBE": 0.68, "ωB97M-V": 0.96}, "agreement": "The slab's 4 methods with dispersion span 0.21 eV, or 25% of r²SCAN+rVV10's value.", "zero_point_term_to_add_eV": {"r²SCAN+rVV10": -0.13}}, {"quantity": "saddle's energy from the gas", "definition": "The energy of the saddle less that of the reactants apart. It's negative where the saddle lies below the gas's level.", "eV": {"r²SCAN+rVV10": -0.11, "HSE06-D3(BJ)": -0.06, "rev-vdW-DF2": -0.08, "RPBE": 0.22, "ωB97M-V": 0.03}, "agreement": "The slab's 4 methods with dispersion lie on both sides of zero, and span 0.14 eV, or 127% of r²SCAN+rVV10's value. RPBE, without dispersion, has the opposite sign to r²SCAN+rVV10.", "zero_point_term_to_add_eV": {"r²SCAN+rVV10": -0.04}}, {"quantity": "reverse barrier", "definition": "The energy of the saddle less that of the path's end.", "eV": {"r²SCAN+rVV10": 0.22, "HSE06-D3(BJ)": 0.21, "rev-vdW-DF2": 0.25, "RPBE": 0.19, "ωB97M-V": 0.32}, "agreement": "The slab's 4 methods with dispersion span 0.11 eV, or 50% of r²SCAN+rVV10's value.", "zero_point_term_to_add_eV": {"r²SCAN+rVV10": -0.1}}, {"quantity": "largest rise", "definition": "Each method's own largest rise from one state to a later one, between the reactants and the products, among the states that it calculated. In r²SCAN+rVV10 it's from the path's start to the products apart.", "eV": {"r²SCAN+rVV10": 2.01, "HSE06-D3(BJ)": 2.11, "rev-vdW-DF2": 1.78, "RPBE": 0.68, "ωB97M-V": 2.13}, "agreement": "The slab's 4 methods with dispersion span 0.35 eV, or 17% of r²SCAN+rVV10's value."}, {"quantity": "adsorption energy", "definition": "The energy of the path's start less that of the reactants apart. It's negative where the gas binds, before it reacts. Only places near the reacting sites were searched.", "eV": {"r²SCAN+rVV10": -0.93, "HSE06-D3(BJ)": -0.92, "rev-vdW-DF2": -0.83, "RPBE": -0.47, "ωB97M-V": -0.93}, "agreement": "The slab's 4 methods with dispersion agree on the sign, and span 0.10 eV, or 11% of r²SCAN+rVV10's value. RPBE, without dispersion, has the same sign as r²SCAN+rVV10.", "zero_point_term_to_add_eV": {"r²SCAN+rVV10": 0.1}}, {"quantity": "reaction energy", "definition": "The energy of the products apart less that of the reactants apart. It's negative where the step releases energy. The surface after was relaxed from this path's end, and may not be in its lowest form.", "eV": {"r²SCAN+rVV10": 1.08, "HSE06-D3(BJ)": 1.19, "rev-vdW-DF2": 0.95, "RPBE": 0.11, "ωB97M-V": 1.19}, "agreement": "The slab's 4 methods with dispersion agree on the sign, and span 0.24 eV, or 22% of r²SCAN+rVV10's value. RPBE, without dispersion, has the same sign as r²SCAN+rVV10."}, {"quantity": "reaction energy to the lowest product found", "definition": "The same equation's energy, to the lowest product of a separate search over sites and conformers, which a learned potential proposed and DFT relaxed. No path to that product was calculated. This case's series take this value. Its route or site, before it relaxed: at the grafted Fe, with the molecule's proton passed on by an OH bonded to one Si. In it O105 is bonded to H141, Si82 and Fe112; Fe112 is bonded to O98, N140 and O105; N140 is bonded to H142, H143 and Fe112; H141 is bonded to O105.", "eV": {"r²SCAN+rVV10": 0.78, "HSE06-D3(BJ)": 0.8, "rev-vdW-DF2": 0.69, "RPBE": -0.06, "ωB97M-V": 0.86}, "agreement": "The slab's 4 methods with dispersion agree on the sign, and span 0.17 eV, or 22% of r²SCAN+rVV10's value. RPBE, without dispersion, has the opposite sign to r²SCAN+rVV10."}, {"quantity": "reaction energy before anything leaves", "definition": "The energy of the path's end less that of the reactants apart.", "eV": {"r²SCAN+rVV10": -0.33, "HSE06-D3(BJ)": -0.27, "rev-vdW-DF2": -0.33, "RPBE": 0.03, "ωB97M-V": -0.29}, "agreement": "The slab's 4 methods with dispersion agree on the sign, and span 0.06 eV, or 18% of r²SCAN+rVV10's value.", "zero_point_term_to_add_eV": {"r²SCAN+rVV10": 0.07}}, {"quantity": "desorption energy of what leaves", "definition": "The energy of the products apart less that of the path's end. It includes the surface's relaxation afterwards, and no barrier to it was searched for.", "eV": {"r²SCAN+rVV10": 1.41, "HSE06-D3(BJ)": 1.46, "rev-vdW-DF2": 1.28, "RPBE": 0.08, "ωB97M-V": 1.48}, "agreement": "The slab's 4 methods with dispersion agree on the sign, and span 0.20 eV, or 14% of r²SCAN+rVV10's value. RPBE, without dispersion, has the same sign as r²SCAN+rVV10."}], "rate_constants": {"about": "log₁₀ of rates in s⁻¹ over one saddle at one site, by harmonic transition-state theory. Each takes its method's energies, and r²SCAN+rVV10's quantum vibrations of the atoms that the zero-point terms cover, with those under 50 cm⁻¹ raised to that. The spread is that of the methods with dispersion. It isn't the whole error, since tunnelling, other paths, anharmonic motion and the other atoms' entropy are left out. None is given where a barrier is too low for the theory, or from a molecule that the method binds by under 3kT. They haven't been checked against measurements, and aren't rates of growth or etching.", "tables": [{"of": "From the gas over the saddle. It's for a free site and an ideal gas at 1 Torr, and holds while adsorbed molecules mostly desorb again. None is given where they would mostly fill the site. The products lie above this saddle, so the whole step can be far slower.", "rates": [{"celsius": 100, "log10_per_second": {"r²SCAN+rVV10": null, "HSE06-D3(BJ)": null, "rev-vdW-DF2": 3.7, "RPBE": -0.2, "ωB97M-V": null}}, {"celsius": 200, "log10_per_second": {"r²SCAN+rVV10": 3.7, "HSE06-D3(BJ)": 3.2, "rev-vdW-DF2": 3.4, "RPBE": 0.2, "ωB97M-V": 2.2}, "spread_in_decades": 1.5}, {"celsius": 300, "log10_per_second": {"r²SCAN+rVV10": 3.4, "HSE06-D3(BJ)": 3.0, "rev-vdW-DF2": 3.2, "RPBE": 0.6, "ωB97M-V": 2.2}, "spread_in_decades": 1.2}, {"celsius": 400, "log10_per_second": {"r²SCAN+rVV10": 3.3, "HSE06-D3(BJ)": 2.9, "rev-vdW-DF2": 3.0, "RPBE": 0.8, "ωB97M-V": 2.2}, "spread_in_decades": 1.1}]}, {"of": "From the path's start over the saddle. The molecule can desorb instead, so this doesn't rank gases by how readily they react. The products lie above this saddle, so the whole step can be far slower.", "rates": [{"celsius": 100, "log10_per_second": {"r²SCAN+rVV10": 2.8, "HSE06-D3(BJ)": 2.3, "rev-vdW-DF2": 3.7, "RPBE": 4.7, "ωB97M-V": 0.9}, "spread_in_decades": 2.8}, {"celsius": 200, "log10_per_second": {"r²SCAN+rVV10": 4.8, "HSE06-D3(BJ)": 4.4, "rev-vdW-DF2": 5.5, "RPBE": 6.3, "ωB97M-V": 3.3}, "spread_in_decades": 2.2}, {"celsius": 300, "log10_per_second": {"r²SCAN+rVV10": 6.0, "HSE06-D3(BJ)": 5.7, "rev-vdW-DF2": 6.7, "RPBE": 7.3, "ωB97M-V": 4.8}, "spread_in_decades": 1.9}, {"celsius": 400, "log10_per_second": {"r²SCAN+rVV10": 6.9, "HSE06-D3(BJ)": 6.7, "rev-vdW-DF2": 7.5, "RPBE": 8.0, "ωB97M-V": 5.9}, "spread_in_decades": 1.6}]}, {"of": "Backwards from the path's end over the saddle. The molecule can desorb instead, so this doesn't rank gases by how readily they react.", "rates": [{"celsius": 100, "log10_per_second": {"r²SCAN+rVV10": 10.7, "HSE06-D3(BJ)": 10.9, "rev-vdW-DF2": 10.3, "RPBE": null, "ωB97M-V": 9.4}, "spread_in_decades": 1.5}, {"celsius": 200, "log10_per_second": {"r²SCAN+rVV10": 11.0, "HSE06-D3(BJ)": 11.2, "rev-vdW-DF2": 10.7, "RPBE": null, "ωB97M-V": 10.1}, "spread_in_decades": 1.1}, {"celsius": 300, "log10_per_second": {"r²SCAN+rVV10": 11.3, "HSE06-D3(BJ)": 11.4, "rev-vdW-DF2": 11.0, "RPBE": null, "ωB97M-V": 10.5}, "spread_in_decades": 0.9}, {"celsius": 400, "log10_per_second": {"r²SCAN+rVV10": 11.4, "HSE06-D3(BJ)": 11.5, "rev-vdW-DF2": 11.2, "RPBE": null, "ωB97M-V": 10.7}, "spread_in_decades": 0.8}]}]}, "states": {"about": "All of these are r²SCAN+rVV10's, unless a key names another method. An atom's number is its place in the cell, and a bonded neighbour is any atom within about 1.3 times the sum of the covalent radii, which at a saddle can be a mere contact. Energies count from the surface before the step, with any arriving gas far away. An imaginary wavenumber is from DFT's curvature along a direction that the optimiser's model gave, so its size is a lower limit. Stiff vibrations are the harmonic ones above 1300 cm⁻¹, of the atoms around the reacting bonds alone. Atoms' moments are Hirshfeld's. A slab's gap and edges are those of the whole thin slab at its k-points, surface states and underside included, so they aren't the material's own. Where a molecule has no bound empty level, its LUMO is a state of its box. The dipole is the whole cell's, and is positive where its positive end is on top.", "in_order": [{"state": "the surface before the step", "is": "a minimum", "lengths_Å": {"Fe112–N116": 2.13, "Fe112–N119": 2.01}, "stiff_vibrations_per_cm": [1305, 1322, 1364, 1468, 1479, 2959, 3025, 3721], "bonded_neighbours_Å": {"Fe112": "O98 1.85, O104 2.26, N119 2.01, N116 2.13", "N116": "C117 1.34, C114 1.47, Fe112 2.13", "N119": "C117 1.33, C120 1.45, Fe112 2.01"}, "bader_charges_e": {"Fe112": 1.35, "N116": -1.3, "N119": -1.32}, "moments_muB": {"cell": 4.0, "Fe112": 3.58, "O98": 0.13}, "gap_eV": {"r²SCAN+rVV10": 1.52, "HSE06-D3(BJ)": 3.97}, "band_edges_from_the_vacuum_eV": {"r²SCAN+rVV10": {"highest_filled": -3.65, "lowest_empty": -2.14}, "HSE06-D3(BJ)": {"highest_filled": -5.05, "lowest_empty": -1.09}}, "dipole_e_Å": 0.49}, {"state": "the arriving gas", "is": "a molecule of NH₃", "lengths_Å": {"N140–H141": 1.01}, "stiff_vibrations_per_cm": [1670, 1671, 3475, 3592, 3594], "bonded_neighbours_Å": {"N140": "H143 1.01, H141 1.01, H142 1.01", "H141": "N140 1.01"}, "bader_charges_e": {"N140": -1.05, "H141": 0.35}, "homo_lumo_gap_eV": {"r²SCAN+rVV10": 6.23, "HSE06-D3(BJ)": 6.76}}, {"state": "the path's start", "is": "a minimum", "energy_eV": -0.93, "lengths_Å": {"H141–N119": 3.38, "Fe112–N140": 2.17, "N140–H141": 1.02, "Fe112–N116": 2.08, "Fe112–N119": 2.14}, "bonded_neighbours_Å": {"Fe112": "O98 1.88, N116 2.08, N119 2.14, N140 2.17", "N116": "C117 1.36, C114 1.46, Fe112 2.08", "N119": "C117 1.31, C120 1.45, Fe112 2.14", "N140": "H142 1.01, H141 1.02, H143 1.02, Fe112 2.17", "H141": "N140 1.02"}, "bader_charges_e": {"Fe112": 1.38, "N116": -1.27, "N119": -1.31, "N140": -1.12, "H141": 0.4, "sum over the atoms from the gas": 0.08}, "moments_muB": {"cell": 4.0, "Fe112": 3.59, "O98": 0.13}, "gap_eV": {"r²SCAN+rVV10": 1.63, "HSE06-D3(BJ)": 3.51}, "dipole_e_Å": 0.58}, {"state": "the saddle", "is": "a saddle", "energy_eV": -0.11, "lengths_Å": {"H141–N119": 1.23, "Fe112–N140": 2.0, "N140–H141": 1.38, "Fe112–N116": 2.06, "Fe112–N119": 2.77}, "angles_deg": {"N140–H141–N119": 165, "Fe112–N119–H141": 51, "H141–N140–Fe112": 80, "N116–Fe112–N140": 96, "N119–Fe112–N140": 63}, "imaginary_wavenumber_per_cm": 964, "bonded_neighbours_Å": {"Fe112": "O98 1.88, O104 2.23, N140 2.00, N116 2.06", "N116": "C117 1.34, C114 1.47, Fe112 2.06", "N119": "H141 1.23, C117 1.32, C120 1.46", "N140": "H142 1.01, H143 1.01, Fe112 2.00", "H141": "N119 1.23"}, "bader_charges_e": {"Fe112": 1.36, "N116": -1.26, "N119": -1.3, "N140": -1.25, "H141": 0.51}, "moments_muB": {"cell": 4.0, "Fe112": 3.57, "O98": 0.11}, "gap_eV": {"r²SCAN+rVV10": 1.4, "HSE06-D3(BJ)": 3.72}, "dipole_e_Å": 0.62}, {"state": "the path's end", "is": "a minimum", "energy_eV": -0.33, "lengths_Å": {"H141–N119": 1.03, "Fe112–N140": 1.89, "N140–H141": 2.16, "Fe112–N116": 2.06, "Fe112–N119": 2.89}, "bonded_neighbours_Å": {"Fe112": "N140 1.89, N116 2.06, O98 1.94", "N116": "C117 1.31, C114 1.47, Fe112 2.06", "N119": "H141 1.03, C117 1.35, C120 1.47", "N140": "H143 1.01, H142 1.01, Fe112 1.89", "H141": "N119 1.03"}, "bader_charges_e": {"Fe112": 1.32, "N116": -1.28, "N119": -1.24, "N140": -1.28, "H141": 0.44}, "moments_muB": {"cell": 4.0, "Fe112": 3.53, "N140": 0.15}, "gap_eV": {"r²SCAN+rVV10": 1.51, "HSE06-D3(BJ)": 3.58}, "dipole_e_Å": 0.53}, {"state": "the surface after the step", "is": "a minimum", "lengths_Å": {"Fe112–N140": 1.85}, "stiff_vibrations_per_cm": [1524, 3521, 3616, 3767], "bonded_neighbours_Å": {"Fe112": "N140 1.85, O98 1.86, O104 2.14", "N140": "H142 1.01, H143 1.01, Fe112 1.85"}, "bader_charges_e": {"Fe112": 1.27, "N140": -1.28}, "moments_muB": {"cell": 4.0, "Fe112": 3.57, "N140": 0.19, "O98": 0.11}, "gap_eV": {"r²SCAN+rVV10": 2.16, "HSE06-D3(BJ)": 4.22}, "band_edges_from_the_vacuum_eV": {"r²SCAN+rVV10": {"highest_filled": -4.71, "lowest_empty": -2.54}, "HSE06-D3(BJ)": {"highest_filled": -6.0, "lowest_empty": -1.78}}, "dipole_e_Å": 0.06}, {"state": "the leaving gas", "is": "a molecule of C₈H₁₈N₂", "lengths_Å": {"H141–N119": 1.01}, "stiff_vibrations_per_cm": [1349, 1365, 1512, 1670, 2944, 3057, 3606], "bonded_neighbours_Å": {"N116": "C117 1.28, C114 1.45", "N119": "H141 1.01, C117 1.37, C120 1.46", "H141": "N119 1.01"}, "bader_charges_e": {"N116": -1.26, "N119": -1.21, "H141": 0.38}, "homo_lumo_gap_eV": {"r²SCAN+rVV10": 4.92, "HSE06-D3(BJ)": 5.2}}]}, "structures": {"about": "Positions in Å of the reacting groups and the atoms that hold them, with the vacuum along +z. The slab is periodic in its plane, so two bonded atoms may be printed a cell apart. The minima and saddles are r²SCAN+rVV10's.", "the path's start": "O98 1.37 11.33 13.78; O104 4.73 11.57 14.19; Fe112 2.55 11.64 15.21; C113 4.56 14.87 15.31; C114 3.67 14.52 16.50; C115 4.54 14.03 17.66; N116 2.69 13.51 16.11; C117 1.63 13.26 16.93; C118 1.10 14.30 17.88; N119 1.12 12.07 16.75; C120 -0.20 11.67 17.18; C121 -1.26 12.31 16.29; C122 -0.29 10.15 17.11; H123 5.22 15.71 15.55; H124 5.19 14.02 15.05; H125 3.97 15.15 14.44; H126 3.15 15.44 16.81; H127 3.94 13.77 18.53; H128 5.09 13.14 17.35; H129 5.26 14.80 17.96; H130 0.77 15.17 17.31; H131 0.25 13.92 18.45; H132 1.86 14.63 18.57; H133 -0.38 11.97 18.23; H134 -2.26 11.97 16.55; H135 -1.06 12.05 15.25; H136 -1.24 13.40 16.39; H137 -0.16 9.83 16.07; H138 0.48 9.68 17.72; H139 -1.26 9.80 17.45; N140 2.98 9.55 15.66; H141 2.10 9.14 15.38; H142 3.09 9.34 16.65; H143 3.71 9.05 15.16", "the saddle": "O98 1.47 11.40 13.78; O104 4.70 11.43 14.12; Fe112 2.74 11.64 15.15; C113 4.15 15.17 15.35; C114 3.82 14.29 16.54; C115 5.03 13.46 16.96; N116 2.70 13.38 16.25; C117 1.62 13.41 17.05; C118 1.21 14.65 17.80; N119 0.93 12.28 17.15; C120 -0.43 12.18 17.66; C121 -1.43 12.73 16.64; C122 -0.71 10.72 17.96; H123 5.06 15.75 15.52; H124 4.31 14.57 14.45; H125 3.35 15.88 15.14; H126 3.57 14.94 17.38; H127 4.79 12.84 17.83; H128 5.34 12.80 16.15; H129 5.88 14.10 17.22; H130 1.50 15.55 17.25; H131 0.14 14.67 17.96; H132 1.69 14.68 18.78; H133 -0.54 12.75 18.60; H134 -2.46 12.63 16.99; H135 -1.32 12.17 15.70; H136 -1.24 13.78 16.43; H137 -0.65 10.13 17.04; H138 0.00 10.32 18.68; H139 -1.72 10.60 18.37; N140 2.63 10.39 16.70; H141 1.64 11.28 17.03; H142 3.38 10.31 17.39; H143 2.27 9.46 16.54", "the path's end": "O98 1.40 11.60 13.73; O104 4.73 11.51 14.16; Fe112 2.68 11.15 15.11; C113 3.55 14.48 16.00; C114 3.18 13.52 17.12; C115 4.43 12.84 17.68; N116 2.27 12.48 16.64; C117 1.08 12.32 17.16; C118 0.41 13.34 18.04; N119 0.44 11.15 16.95; C120 -1.00 10.96 16.78; C121 -1.57 11.91 15.74; C122 -1.22 9.51 16.37; H123 4.29 15.20 16.34; H124 3.97 13.93 15.15; H125 2.67 15.03 15.64; H126 2.72 14.09 17.93; H127 4.17 12.14 18.48; H128 4.93 12.27 16.89; H129 5.13 13.58 18.06; H130 0.46 14.33 17.59; H131 -0.63 13.08 18.21; H132 0.91 13.38 19.01; H133 -1.50 11.13 17.75; H134 -2.63 11.72 15.57; H135 -1.03 11.78 14.80; H136 -1.46 12.96 16.05; H137 -0.74 9.32 15.41; H138 -0.80 8.82 17.11; H139 -2.29 9.31 16.26; N140 2.91 9.49 15.99; H141 1.04 10.41 16.56; H142 3.41 9.41 16.87; H143 2.98 8.60 15.52"}, "run_times": ["search for the lowest product with the learned potential PET-MAD and D3(BJ), 2 runs (143 to 167 atoms): 838 to 1,051 s each on 16 vCPUs (AMD EPYC).", "first guesses at the step's saddles with the learned potential PET-MAD and D3(BJ), 2 runs (143 to 167 atoms): 616 to 762 s each on 16 vCPUs (AMD EPYC).", "relaxations with a learned potential, and not DFT, 3 runs (115 to 143 atoms): 47 to 59 s each on one shared H100.", "checks of the proposed structures with the learned potential PET-MAD and D3(BJ), 3 runs (143 to 167 atoms): 314 to 579 s each on 8 vCPUs (AMD EPYC, Intel Xeon).", "r²SCAN+rVV10 relaxation in our DFT code, with the learned potential PET-MAD choosing the steps, 23 runs (112 to 143 atoms): 32 to 2,297 s each on 16 vCPUs (AMD EPYC, Intel Xeon).", "r²SCAN+rVV10 single point in our DFT code, with a search for lower electronic states, 26 runs (112 to 143 atoms): 43 to 534 s each on 16 vCPUs (AMD EPYC, AMD EPYC 9755, Intel Xeon, Intel Xeon 6975P-C).", "r²SCAN+rVV10 relaxation of a molecule in our DFT code, with the learned potential PET-MAD choosing the steps (55 atoms): 1,123 s on 16 vCPUs (Intel Xeon).", "r²SCAN+rVV10 single point of a molecule in our DFT code, with a search for lower electronic states (55 atoms): 119 s on 16 vCPUs (AMD EPYC).", "search for the step's paths with the learned potential PET-MAD and D3(BJ) (143 atoms): 7,784 s on 16 vCPUs (Intel Xeon).", "searches for saddles and their ends with a learned potential, and not DFT, 3 runs (143 atoms): 40 to 472 s each on one shared H100.", "turning groups about their bonds, with no energies: 3 s on 4 vCPUs (AMD EPYC).", "r²SCAN+rVV10 relaxation of a molecule in our DFT code, with the learned potential PET-MAD choosing the steps, 3 runs (4 to 28 atoms): 14 to 67 s each on 8 vCPUs (AMD EPYC).", "r²SCAN+rVV10 single point of a molecule in our DFT code, with a search for lower electronic states, 3 runs (4 to 28 atoms): 18 to 90 s each on 8 vCPUs (AMD EPYC, AMD EPYC 9755).", "r²SCAN+rVV10 search for saddles and their ends in our DFT code, with the learned potential PET-MAD choosing the steps (143 atoms): 8,855 s on 16 vCPUs (Intel Xeon).", "rev-vdW-DF2 single point in our DFT code, with a search for lower electronic states, 2 runs (115 to 139 atoms): 109 to 206 s each on 16 vCPUs (AMD EPYC 9755, Intel Xeon).", "RPBE single point in our DFT code, with a search for lower electronic states, 2 runs (115 to 139 atoms): 71 to 150 s each on 16 vCPUs (Intel Xeon, Intel Xeon 6975P-C).", "HSE06-D3(BJ) single point in our DFT code, with a search for lower electronic states, 2 runs (115 to 139 atoms): 26 to 28 s each on one H100.", "ωB97M-V single point in our DFT code, with a search for lower electronic states, 2 runs (115 to 139 atoms): 63 to 67 s each on one H100.", "rev-vdW-DF2 single point of a molecule in our DFT code, with a search for lower electronic states, 2 runs (4 to 28 atoms): 10 to 43 s each on 8 vCPUs (AMD EPYC, AMD EPYC 9755).", "RPBE single point of a molecule in our DFT code, with a search for lower electronic states, 2 runs (4 to 28 atoms): 6 to 21 s each on 8 vCPUs (AMD EPYC, AMD EPYC 9755).", "HSE06-D3(BJ) single point of a molecule in our DFT code, with a search for lower electronic states (4 atoms): 11 s on 8 vCPUs (AMD EPYC).", "ωB97M-V single point of a molecule in our DFT code, with a search for lower electronic states (4 atoms): 31 s on 8 vCPUs (AMD EPYC).", "HSE06-D3(BJ) single point of a molecule in our DFT code, with a search for lower electronic states (28 atoms): 15 s on one H100.", "ωB97M-V single point of a molecule in our DFT code, with a search for lower electronic states (28 atoms): 21 s on one H100.", "rev-vdW-DF2 single points on 4 structures in our DFT code, with a search for lower electronic states (143 atoms): 494 s on 16 vCPUs (AMD EPYC 9755).", "RPBE single points on 4 structures in our DFT code, with a search for lower electronic states (143 atoms): 367 s on 16 vCPUs (AMD EPYC 9755).", "HSE06-D3(BJ) single points on 4 structures in our DFT code, with a search for lower electronic states (143 atoms): 144 s on one H100.", "ωB97M-V single points on 4 structures in our DFT code, with a search for lower electronic states (143 atoms): 239 s on one H100.", "r²SCAN+rVV10 force constants by finite differences in our DFT code, 5 runs (115 to 143 atoms): 1,126 to 3,265 s each on 16 vCPUs (AMD EPYC, Intel Xeon, Intel Xeon 6975P-C).", "r²SCAN+rVV10 force constants by finite differences in our DFT code, 2 runs (4 to 28 atoms): 44 to 624 s each on 8 vCPUs (AMD EPYC, AMD EPYC 9755)."]}